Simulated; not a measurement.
{"formula": "NaSn2SbCl8", "space_group": "P2/m", "property": "band gap", "method": {"name": "HSE06, without phonons or spin–orbit coupling, but for the values that name the coupling", "program": "dft", "known_error": "In our tests on 31 oxides and halides of Zn, Cd, Ga, In, Ge, Sn or Sb, HSE06's gap was nearly always narrower than the measured one, by 0.55 eV on average."}, "notes": ["HSE06's band edges were sought on its k-mesh, at points where the ground state's bands lie at or near their edges, and where its own levels pointed to a narrower gap. So a place that symmetry doesn't fix is usually taken from those bands, and is only rough.", "The change that spin–orbit coupling makes to the gap is from HSE06 made self-consistent with it.", "Coordinates of k are in the reciprocal axes of the conventional cell."], "values": {"band_gap_eV": 2.66, "gap_type": "indirect", "valence_top_at": "zone-boundary point k = (0, 0.5, 0)", "conduction_bottom_at": "zone-boundary point k = (0.5, 0.5, 0)", "least_direct_gap_eV": 3.08, "least_direct_gap_at": "near k = (0.17, 0.49, 0.17)", "band_gap_with_spin_orbit_eV": 2.46, "least_direct_gap_with_spin_orbit_eV": 2.94}, "structure": {"cell": {"a": 6.368, "b": 8.133, "c": 6.662, "beta": 91.33}, "sites": [["Na", "1a", 0, 0, 0], ["Sn", "2l", 0.5, 0.2466, 0.5], ["Sb", "1b", 0, 0.5, 0], ["Cl", "2m", 0.2659, 0, 0.6518], ["Cl", "2n", 0.2223, 0.5, 0.6713], ["Cl", "4o", 0.2415, 0.2577, 0.1468]], "relaxed_in": "r²SCAN+rVV10", "starting_structure": "a calculated one from the Alexandria database"}, "ground_state": {"method": "r²SCAN+rVV10", "program": "dft", "energy_above_hull_meV_per_atom": 63, "band_gap_eV": 2.21, "band_gap_with_spin_orbit_eV": 2.03, "magnetic_order": "none"}, "run_times": {"this_property": ["HSE06 single point with band energies, 2 runs (12 atoms): 17 s (12 k-points, bands at 3 k-points) and 27 s (36 k-points, bands at 10 k-points) on 16 vCPUs (Intel Xeon).", "HSE06+SOC single point with band energies (12 atoms, 12 k-points, bands at 3 k-points): 1.9 min on 16 vCPUs (Intel Xeon).", "Together these used 42 vCPU-minutes."]}}